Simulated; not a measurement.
{"material": "amorphous Ge₃₂Si₂₆Ti₂₂Ta₂₀ oxide", "family": "optical oxide films and glasses", "design": {"base": "Ge", "second": "Ti", "second_percent": 22, "third": "Ta", "third_percent": 20, "fourth": "Si", "fourth_percent": 26}, "nominal_atomic_percent": {"Ge": 10.32, "O": 67.74, "Si": 8.39, "Ta": 6.45, "Ti": 7.1}, "method": "One cell of this glass, which learned potentials quenched from the melt and DFT then relaxed. One cell's values scatter about the glass's. Springs kept the hot anions from pairing. So fast a quench leaves more disorder than a real glass has, and the composition may really crystallise or unmix. VASP then calculated the cells in r²SCAN+rVV10 at one k-point, without spin. A cell counts as relaxed if no force is over 0.15 eV/Å. A learned potential proposes how the ions follow a strain or a field, and directions in which it slides are pinned. That can leave one cell's modulus a fifth too high. The moduli are Voigt's averages, an upper bound. Neighbours are counted within 1.32 times the cation's usual distance to its three nearest anions, and their means are over the cations. The mean bond length averages each kind of bond's median. The formation energy is from the elements' crystals and molecules, whose runs had their own cutoff and k-meshes, with no correction. The electrons' responses are plain r²SCAN's. The spectrum is of independent electrons on a finer mesh, with the empty bands raised by HSE06's shift. Tauc's line is fitted where α is 30,000 to 200,000 per cm, and no gap is given where it ends well below the cells' lowest transitions. The index is at 633 nm, from ε∞ in a finite field, with that spectrum's dispersion.", "check_against_measurements": {"summary": "Against measurements on dense films and bulk glasses of oxides and oxynitrides, this method's mean error, and its root-mean-square error in a change, were: density 1% low and 5% (45 cases); Young's modulus 18% low and 21% (29 cases); index 1% high and 3% (34 cases); dielectric constant κ 3% low and 37% (76 cases); Tauc gap 13% low and 23% (31 cases, and 1 with no value). Over amorphous materials of all sorts, they were 1% high and 2% for 50 bond lengths, and 1% high and 13% for 53 coordination numbers. No formation energy or thermal conductivity was compared.", "properties": {"density": {"bar": "met", "least_change_taken_as_resolved": "12%"}, "Young's modulus": {"bar": "missed, with an error in a change of 21% (23% among films), against a bar of 11% and 64% for predicting no change", "least_change_taken_as_resolved": "26%"}, "refractive index": {"bar": "missed, with an error in a change of 4.1% among films, against a bar of 3.5% and 19% for predicting no change", "least_change_taken_as_resolved": "7%"}, "dielectric constant κ": {"bar": "missed, with an error in a change of 37% (45% among films), against a bar of 15% and 90% for predicting no change", "least_change_taken_as_resolved": "57%"}, "Tauc gap": {"bar": "missed, with an error in a change of 23%, against a bar of 9% and 39% for predicting no change", "least_change_taken_as_resolved": "26%"}, "mean bond length": {"bar": "missed, with an error in a change of 2.7% among films, against a bar of 2% and 22% for predicting no change", "least_change_taken_as_resolved": "4%"}, "mean coordination number": {"bar": "missed, with an error in a change of 13% (15% among films), against a bar of 10% and 69% for predicting no change", "least_change_taken_as_resolved": "17%"}}}, "atoms_in_the_cell": {"Ge": 10, "O": 65, "Si": 8, "Ta": 6, "Ti": 7}, "density_g_per_cm3": 4.464, "youngs_modulus_gpa": 73.054, "mean_coordination": 4.452, "mean_bond_length_angstrom": 1.789, "formation_energy_ev_per_atom": -2.636, "static_dielectric_constant": 10.37, "refractive_index": 1.884, "tauc_gap_ev": 4.58, "bulk_modulus_gpa": 47.815, "shear_modulus_gpa": 29.331, "electronic_dielectric_constant": 3.433, "hse06_gap_between_levels_at_gamma_ev": 4.304, "failures": [], "structure_from_the_learned_potential": {"cubic_cell_side_angstrom": 10.9, "positions_angstrom": {"Ge": [[4.425, 6.562, 9.392], [0.661, 9.326, 6.304], [3.65, 8.013, 4.109], [9.104, 6.952, 9.374], [6.216, 4.074, 7.018], [10.317, 4.735, 3.699], [5.766, 10.769, 6.324], [4.027, 3.892, 2.114], [7.573, 9.68, 8.821], [9.025, 2.758, 5.683]], "O": [[5.414, 8.092, 4.351], [8.532, 8.54, 9.754], [3.835, 10.895, 0.655], [6.725, 10.37, 4.892], [0.968, 5.651, 6.621], [4.25, 7.437, 7.913], [4.533, 9.569, 6.439], [3.705, 9.855, 8.894], [1.698, 6.55, 1.011], [10.742, 3.238, 2.962], [2.157, 3.755, 8.036], [9.662, 0.244, 2.755], [8.405, 5.598, 10.221], [4.951, 1.227, 5.594], [8.275, 7.473, 4.758], [8.683, 0.189, 8.812], [0.382, 7.923, 5.277], [7.255, 6.927, 1.651], [10.498, 3.46, 0.349], [1.272, 1.013, 1.797], [7.473, 9.36, 2.876], [9.078, 6.739, 7.628], [2.9, 9.581, 4.108], [0.036, 1.686, 9.427], [4.993, 10.215, 2.793], [6.153, 3.417, 8.634], [9.33, 4.372, 5.119], [2.144, 8.733, 7.028], [1.793, 6.274, 8.963], [1.691, 9.53, 1.783], [6.219, 9.816, 9.941], [6.903, 3.918, 0.879], [7.191, 8.774, 7.312], [8.311, 1.683, 4.555], [6.06, 6.611, 9.952], [7.659, 2.915, 6.811], [10.567, 6.985, 10.28], [6.393, 1.529, 10.423], [4.024, 1.649, 9.107], [2.099, 2.185, 5.77], [4.319, 5.422, 1.292], [6.654, 5.718, 6.68], [2.212, 3.103, 10.829], [1.236, 0.449, 7.716], [6.36, 0.427, 7.85], [0.845, 5.645, 4.059], [3.296, 1.402, 3.464], [3.707, 7.632, 2.42], [4.602, 3.77, 3.746], [2.878, 6.829, 5.106], [10.3, 9.507, 7.507], [9.361, 5.815, 2.747], [9.959, 8.547, 2.168], [1.074, 9.251, 9.644], [10.71, 4.4, 8.742], [4.743, 2.604, 1.178], [4.678, 3.716, 6.3], [0.679, 10.807, 5.324], [2.318, 3.846, 2.409], [8.686, 2.906, 9.423], [10.43, 2.091, 6.458], [7.101, 1.486, 2.039], [3.573, 7.483, 10.658], [10.284, 10.549, 0.072], [4.121, 4.867, 9.456]], "Si": [[6.054, 9.425, 3.681], [3.622, 8.904, 7.597], [0.905, 1.207, 6.323], [1.269, 6.55, 5.32], [3.277, 6.709, 1.209], [6.357, 2.405, 0.938], [1.172, 5.04, 8.097], [10.275, 3.127, 9.681]], "Ta": [[8.587, 7.537, 2.847], [1.018, 2.826, 1.464], [10.784, 10.662, 9.061], [4.726, 0.111, 9.956], [3.084, 10.684, 2.488], [3.814, 2.513, 5.003]], "Ti": [[7.749, 7.191, 6.502], [7.339, 2.001, 8.783], [3.251, 3.281, 9.379], [10.869, 10.182, 1.673], [6.949, 5.683, 0.331], [1.333, 7.49, 10.275], [8.033, 0.489, 3.246]]}}, "structure_relaxed_by_dft": {"cubic_cell_side_angstrom": 10.827, "positions_angstrom": {"Ge": [[4.429, 6.576, 9.261], [0.614, 9.292, 6.223], [3.619, 7.929, 4.085], [9.036, 6.895, 9.309], [6.143, 4.08, 7.053], [10.191, 4.673, 3.641], [5.767, 10.708, 6.269], [4.043, 3.848, 2.112], [7.513, 9.628, 8.751], [8.949, 2.759, 5.688]], "O": [[5.384, 8.006, 4.36], [8.52, 8.511, 9.669], [3.799, 10.815, 0.649], [6.729, 10.262, 4.843], [0.89, 5.609, 6.547], [4.234, 7.436, 7.775], [4.425, 9.619, 6.331], [3.647, 9.798, 8.82], [1.734, 6.435, 0.978], [10.69, 3.148, 3.0], [2.095, 3.723, 7.991], [9.662, 0.167, 2.847], [8.349, 5.529, 10.151], [5.088, 1.311, 5.53], [8.213, 7.377, 4.681], [8.621, 0.23, 8.759], [0.318, 7.891, 5.197], [7.118, 6.857, 1.592], [10.479, 3.53, 0.405], [1.303, 0.974, 1.823], [7.425, 9.255, 2.817], [9.011, 6.707, 7.554], [2.804, 9.468, 4.058], [0.081, 1.711, 9.447], [4.94, 10.121, 2.794], [6.121, 3.43, 8.677], [9.199, 4.364, 5.073], [2.083, 8.672, 6.948], [1.775, 6.273, 8.869], [1.679, 9.413, 1.698], [6.153, 9.697, 9.872], [6.888, 3.848, 0.882], [7.113, 8.762, 7.212], [8.243, 1.637, 4.599], [6.075, 6.588, 9.782], [7.594, 2.923, 6.832], [10.493, 6.922, 10.238], [6.364, 1.47, 10.375], [4.019, 1.654, 9.007], [2.116, 2.192, 5.743], [4.354, 5.346, 1.221], [6.573, 5.716, 6.662], [2.277, 3.106, 10.804], [1.229, 0.473, 7.682], [6.309, 0.428, 7.831], [0.767, 5.629, 3.976], [3.31, 1.383, 3.471], [3.735, 7.538, 2.398], [4.661, 3.774, 3.738], [2.818, 6.744, 5.059], [10.198, 9.488, 7.448], [9.209, 5.679, 2.636], [9.888, 8.408, 2.077], [1.049, 9.206, 9.604], [10.604, 4.414, 8.705], [4.74, 2.515, 1.224], [4.597, 3.729, 6.347], [0.649, 10.792, 5.275], [2.337, 3.82, 2.466], [8.638, 2.878, 9.451], [10.372, 2.142, 6.472], [7.118, 1.422, 2.05], [3.594, 7.456, 10.57], [10.158, 10.526, 0.099], [4.089, 4.885, 9.318]], "Si": [[6.021, 9.323, 3.645], [3.562, 8.891, 7.495], [0.908, 1.245, 6.292], [1.199, 6.512, 5.249], [3.31, 6.637, 1.168], [6.35, 2.336, 0.966], [1.133, 5.03, 8.028], [10.222, 3.152, 9.68]], "Ta": [[8.489, 7.434, 2.765], [1.052, 2.798, 1.487], [10.703, 10.62, 9.012], [4.696, 0.111, 9.878], [3.039, 10.6, 2.467], [3.834, 2.524, 4.979]], "Ti": [[7.681, 7.158, 6.429], [7.309, 1.992, 8.757], [3.248, 3.281, 9.297], [10.78, 10.056, 1.657], [6.859, 5.599, 0.284], [1.324, 7.444, 10.225], [8.019, 0.439, 3.287]]}}, "run_times": ["melt and quench on the learned potential PET-MAD-S 1.6 (with VASP's single points, to correct its pressure), 6 runs (96 to 103 atoms): 7,819 to 9,837 s each on 4 vCPUs (AMD EPYC).", "r²SCAN+rVV10 relaxation in VASP, 6 runs (96 to 103 atoms): 1,436 to 5,153 s each on 16 vCPUs (AMD EPYC, Intel Xeon).", "r²SCAN response to a field in VASP, 4 runs (96 to 99 atoms): 1,287 to 2,978 s each on 16 vCPUs (AMD EPYC, Intel Xeon).", "r²SCAN+rVV10 force constants in VASP, 4 runs (96 to 99 atoms): 926 to 1,595 s each on 16 vCPUs (AMD EPYC).", "r²SCAN+rVV10 elastic constants in VASP, 6 runs (96 to 103 atoms): 1,757 to 2,960 s each on 16 vCPUs (AMD EPYC, Intel Xeon).", "HSE06 levels in VASP, 4 runs (96 to 99 atoms): 237 to 378 s each on 16 vCPUs (AMD EPYC, Intel Xeon).", "r²SCAN optical spectrum in VASP, 4 runs (96 to 99 atoms): 547 to 957 s each on 16 vCPUs (AMD EPYC, Intel Xeon).", "r²SCAN response to a field in VASP (again, by damped steps, as the Born charges had missed their sum rule), 2 runs (96 to 99 atoms): 1,726 to 1,823 s each on 16 vCPUs (Intel Xeon)."]}